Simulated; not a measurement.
{"formula": "TeO2", "space_group": "Pbca", "property": "infrared spectrum", "method": {"name": "r²SCAN+rVV10, from the harmonic vibrations at Γ and the Born charges, with the response to a field in r²SCAN", "program": "dft", "known_error": "In our tests of r²SCAN on 200 measured infrared and Raman lines of 41 crystals, half of the frequencies were within 1.6% and nine in ten within 7%, soft ones worst, but no intensity was compared with a measurement."}, "notes": ["By symmetry, the optical modes are 9Ag + 9B1g + 9B2g + 9B3g, seen in Raman spectra alone; 8B1u + 8B2u + 8B3u, seen in infrared spectra alone; and 9Au, seen in neither.", "The lines are at their harmonic, transverse frequencies. Stability away from Γ wasn't calculated. Only some are described one by one, mostly the strongest. Intensities are areas, averaged over directions and for a mole of the formula as it's written. A relative one has the largest as 100, and is null where symmetry forbids the line. Brackets give the direction of the field that is absorbed. Only the main shares of the kinetic energy are given. A line with no motion named may still stretch bonds.", "The values leave out spin–orbit coupling.", "The remaining notes are on the crystal's structure and ground state.", "A real form can lie above another if it is made at high pressure or temperature. DFT can also misrank two forms, as r²SCAN puts rutile above anatase, and hcp Co above bcc.", "The gap in r²SCAN+rVV10 is typically 20 to 30% too narrow, by our tests."], "caution": "Some of these results are doubtful; see the notes after them.", "values": {"infrared_active_lines": 24, "strongest_line_cm-1": 558, "its_intensity_km_per_mol": 621, "total_intensity_km_per_mol": 3030, "highest_polar_longitudinal_frequency_cm-1": 773, "lines": [{"frequency_cm-1": 29, "symmetry": "Au", "relative_intensity": null, "raman_active": false, "kinetic_energy": "Te 79%, O 21%"}, {"frequency_cm-1": 272, "symmetry": "B3u (∥ a)", "relative_intensity": 56, "raman_active": false, "kinetic_energy": "O 84%, Te 16%"}, {"frequency_cm-1": 284, "symmetry": "B2u (∥ b)", "relative_intensity": 30, "raman_active": false, "kinetic_energy": "O 86%"}, {"frequency_cm-1": 315, "symmetry": "B1u (∥ c)", "relative_intensity": 24, "raman_active": false, "kinetic_energy": "O 63%, Te 37%"}, {"frequency_cm-1": 322, "symmetry": "B2u (∥ b)", "relative_intensity": 93, "raman_active": false, "kinetic_energy": "O 65%, Te 35%", "motion": "stretches Te–O"}, {"frequency_cm-1": 409, "symmetry": "B3u (∥ a)", "relative_intensity": 20, "raman_active": false, "kinetic_energy": "O 99%"}, {"frequency_cm-1": 558, "symmetry": "B2u (∥ b)", "relative_intensity": 100, "raman_active": false, "kinetic_energy": "O 94%", "motion": "stretches Te–O"}, {"frequency_cm-1": 684, "symmetry": "B1u (∥ c)", "relative_intensity": 53, "raman_active": false, "kinetic_energy": "O 90%", "motion": "stretches Te–O"}, {"frequency_cm-1": 711, "symmetry": "B3u (∥ a)", "relative_intensity": 45, "raman_active": false, "kinetic_energy": "O 95%", "motion": "stretches Te–O"}, {"frequency_cm-1": 755, "symmetry": "B2u (∥ b)", "relative_intensity": 0, "raman_active": false, "kinetic_energy": "O 88%", "motion": "stretches Te–O"}], "all_absorbing_lines_cm-1": [43, 55, 93, 147, 148, 172, 174, 179, 253, 272, 282, 284, 315, 322, 328, 409, 445, 446, 555, 558, 583, 684, 711, 755], "their_relative_intensities": [0, 0, 14, 6, 1, 5, 0, 3, 0, 56, 6, 30, 24, 93, 12, 20, 11, 2, 7, 100, 0, 53, 45, 0]}, "structure": {"cell": {"a": 5.358, "b": 5.611, "c": 12.159}, "sites": [["Te", "8c", 0.0205, 0.123, 0.1177], ["O", "8c", 0.139, 0.1697, 0.9715], ["O", "8c", 0.2137, 0.0808, 0.6666]], "relaxed_in": "r²SCAN+rVV10", "starting_structure": "a measured one from the Crystallography Open Database"}, "ground_state": {"method": "r²SCAN+rVV10", "program": "dft", "energy_above_hull_meV_per_atom": 7, "magnetic_order": "none"}, "notes_on_the_results": {"notes": ["The second strongest line, at 322 cm⁻¹, is 93% as strong as the strongest, so a small error could make them change places.", "The Born charges, as means over directions and each element's atoms, are 4.48 for Te and −2.24 for O.", "The remaining notes are on the crystal's structure and ground state.", "The crystal lies 7 meV per atom above another structure of this formula, a measured one (COD 1530871) in space group P4_32_12, whose strongest bonds, judged by their lengths, form a three-dimensional network."]}, "run_times": {"this_property": ["r²SCAN+rVV10 finite-difference Γ-point phonons with their ground state (24 atoms, 48 k-points): 4.8 min on 16 vCPUs (AMD EPYC).", "r²SCAN DFPT permittivity and Born charges with their ground state (24 atoms, 48 k-points, 256-point k-mesh for the field's response in a reduced basis): 2.6 min on 16 vCPUs (AMD EPYC).", "Together these used 2.0 vCPU-hours."]}}